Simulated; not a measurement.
{"formula": "CuZn", "space_group": "Pm-3m", "property": "the elastic constants, and the bulk, shear and Young's moduli", "method": {"name": "small strains, starting from the crystal as relaxed in optB86b-vdW", "program": "VASP 6.6.1", "run_in": "optB86b-vdW", "as_run": ["VASP strained the relaxed crystal, in optB86b-vdW."], "in_general": "The cell is strained slightly along each independent direction, its atoms are relaxed, and the elastic constants are read from the stresses, in the ground state's own method and magnetic order. The moduli are Hill's means for a dense polycrystal at 0 K. They say how a perfect crystal gives at first, and nothing of when it yields or breaks. Our DFT code, VASP or ABINIT gives the forces and stresses, and our own scripts fit the constants to them. Outside our DFT code they also relax the atoms, and they correct VASP's stress for its cutoff."}, "notes": ["VASP strained the relaxed crystal, in optB86b-vdW."], "caution": "Some of these results are doubtful; see the notes after them.", "structure": {"cell": {"a": 2.937}, "sites": [["Cu", "1a", 0, 0, 0], ["Zn", "1b", 0.5, 0.5, 0.5]], "relaxed_in": "optB86b-vdW", "starting_structure": "a measured one from the Crystallography Open Database"}, "values": {"bulk_modulus_in_GPa": 125, "shear_modulus_in_GPa": 33, "Young's_modulus_in_GPa": 91}, "notes_on_the_results": {"notes": ["Elastic constants in GPa (atoms relaxed under strains of about 2%): C₁₁ = 132, C₁₂ = 122, C₄₄ = 86.3.", "A polycrystal, by Hill's mean: bulk modulus 125 GPa, shear modulus 32.9 GPa, Young's modulus 90.7 GPa, Poisson's ratio 0.38. The crystal is so anisotropic that the mean is only a rough guide, since Reuss's and Voigt's bounds put the shear modulus between 11.9 and 53.9 GPa."]}, "run_times": {"this_calculation": ["The learned potential PET-OMat, finite-difference Hessian to precondition DFT's relaxation, 2 runs (2 atoms): 1 s each on 4 vCPUs (Intel Xeon).", "VASP, optB86b-vdW relaxation in a fixed cell for the elastic constants, 2 runs (2 atoms, 28×28×28 k-mesh, 1 step): 4.4 to 12 min each on 16 vCPUs (AMD EPYC).", "Together these used 4.5 vCPU-hours."]}}